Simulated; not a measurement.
{"formula": "VIrCuGa", "space_group": "F-43m", "property": "orbital make-up of the electronic states", "method": {"name": "r²SCAN, with Löwdin's projections of the states", "program": "our DFT code", "known_error": "In our tests on 61 crystals, our DFT code and VASP agreed within 0.05 eV on a centre and 1 point on a share nine times in ten, but another choice of orbitals often changes a share by 10 to 60% of itself, and typically moves a centre by 0.1 eV, or by 0.3 for an early metal's d and 0.7 for a metal's p."}, "notes": ["Our DFT code projects the states on free atoms' orbitals, made orthogonal by Löwdin's method, and our own script averages over energy, so counts and shares are approximate.", "A shell's centre is the mean energy of the middle 80% of its filled states, over all its element's atoms, and its marks are the means around their 10% and 90% points. Its count includes its share of the bonds, so a formally empty shell has one too.", "Energies are from the valence-band top, and states are counted down to −12 eV, or −17 for V 3d, Ga 4s and Ga 4p. A shell may have gaps between its marks, so its centre is a mean and needn't be a level. Weight in a distant band can pull a mark far out, and the centre too.", "The shares of the highest filled and the lowest empty state are means over any states that are degenerate with them. Those within 0.3 eV can differ, since a flatter band nearby can outweigh that state.", "The rest of the states lies in shells that aren't named, such as most elements' outer s, or in no orbital, as between the atoms. Most metals' empty p shells aren't projected on, so their neighbours' counts and shares take in part of that weight.", "These states are calculated without spin–orbit coupling, which would split Ir 5d.", "The remaining notes are on the crystal's structure and ground state.", "In an intermetallic compound, boride, carbide or silicide of a transition metal, the gap in r²SCAN can be too wide as well as too narrow."], "structure": {"cell": {"a": 5.973}, "sites": [["V", "4a", 0, 0, 0], ["Ir", "4c", 0.25, 0.25, 0.25], ["Cu", "4d", 0.75, 0.75, 0.75], ["Ga", "4b", 0.5, 0.5, 0.5]], "relaxed_in": "r²SCAN", "starting_structure": "a calculated one from the Alexandria database"}, "values": {"filled_shells": {"V 3d": {"electrons_per_atom": 3.9, "centre_eV": -2.19, "lower_mark_eV": -5.2, "upper_mark_eV": -0.2}, "Ir 5d": {"electrons_per_atom": 8.0, "centre_eV": -3.55, "lower_mark_eV": -5.5, "upper_mark_eV": -1.6}, "Cu 3d": {"electrons_per_atom": 9.7, "centre_eV": -3.25, "lower_mark_eV": -4.5, "upper_mark_eV": -1.8}, "Ga 4s": {"electrons_per_atom": 1.2, "centre_eV": -7.99, "lower_mark_eV": -9.8, "upper_mark_eV": -3.0}, "Ga 4p": {"electrons_per_atom": 2.7, "centre_eV": -4.16, "lower_mark_eV": -6.9, "upper_mark_eV": -0.7}}, "shares_within_0.3_eV_of_the_valence_band_top_percent": {"V 3d": 53, "Ir 5d": 16, "Cu 3d": 14, "Ga 4p": 12, "the rest": 4}, "shares_within_0.3_eV_of_the_conduction_band_bottom_percent": {"V 3d": 91, "Ga 4p": 3, "Ir 5d": 3, "Cu 3d": 1, "the rest": 3}, "shares_of_the_highest_filled_state_percent": {"V 3d": 55, "Ir 5d": 24, "Ga 4p": 10, "Cu 3d": 8, "the rest": 3}, "shares_of_the_lowest_empty_state_percent": {"V 3d": 98, "the rest": 2}}, "ground_state": {"method": "r²SCAN", "program": "our DFT code", "energy_above_hull_meV_per_atom": 74, "magnetic_order": "none"}, "run_times": {"this_property": ["Our DFT code, r²SCAN single point with density of states (4 atoms, 10×10×10 k-mesh, 16×16×16 k-mesh for the density of states): 20 s on 4 vCPUs (Intel Xeon)."]}}